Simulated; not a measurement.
{"formula": "SrAcAgS3", "space_group": "Cmcm", "property": "orbital make-up of the electronic states", "method": {"name": "r²SCAN+rVV10, with Löwdin's projections of the states", "program": "our DFT code", "known_error": "In our tests on 61 crystals, our DFT code and VASP agreed within 0.05 eV on a centre and 1 point on a share nine times in ten, but another choice of orbitals often changes a share by 10 to 60% of itself, and typically moves a centre by 0.1 eV, or by 0.3 for an early metal's d and 0.7 for a metal's p."}, "notes": ["Our DFT code projects the states on free atoms' orbitals, made orthogonal by Löwdin's method, and our own script averages over energy, so counts and shares are approximate.", "A shell's centre is the mean energy of the middle 80% of its filled states, over all its element's atoms, and its marks are the means around their 10% and 90% points. Its count includes its share of the bonds, so a formally empty shell has one too.", "Energies are from the valence-band top, and states are counted down to −12 eV, or −17 for Ac 6d and S 3p. A shell may have gaps between its marks, so its centre is a mean and needn't be a level. Weight in a distant band can pull a mark far out, and the centre too.", "The shares of the highest filled and the lowest empty state are means over any states that are degenerate with them. Those within 0.3 eV can differ, since a flatter band nearby can outweigh that state.", "The rest of the states lies in shells that aren't named, such as most elements' outer s, or in no orbital, as between the atoms. Most metals' empty p shells aren't projected on, so their neighbours' counts and shares take in part of that weight.", "The empty d shell of Sr is projected on for the shares, and not for the counts.", "The d shells of Sr and Ac are wide enough to take in part of the neighbours' states, so their weight in the filled states can be too high.", "The f shell of Ac is empty in the free atom, so its count is mixed in from other states, and its weight in the filled states depends much on the projection.", "The values leave out spin–orbit coupling.", "The remaining notes are on the crystal's structure and ground state.", "r²SCAN+rVV10 puts Cu's and Ag's filled d levels too high, so such a compound's gap is typically 0.6 to 1.1 eV too narrow, and can close."], "values": {"filled_shells": {"Ag 4d": {"electrons_per_atom": 9.8, "centre_eV": -3.57, "lower_mark_eV": -4.3, "upper_mark_eV": -1.2}, "Ac 6d": {"electrons_per_atom": 1.9, "centre_eV": null, "lower_mark_eV": null, "upper_mark_eV": -0.8}, "Ac 5f": {"electrons_per_atom": 0.5, "centre_eV": -2.43, "lower_mark_eV": -10.0, "upper_mark_eV": -0.3}, "S 3p": {"electrons_per_atom": 4.9, "centre_eV": -1.82, "lower_mark_eV": -4.0, "upper_mark_eV": -0.5}}, "shares_within_0.3_eV_of_the_valence_band_top_percent": {"S 3p": 70, "Ag 4d": 17, "Ac 5f": 5, "Ac 6d": 4, "Sr 4d": 2, "the rest": 3}, "shares_within_0.3_eV_of_the_conduction_band_bottom_percent": {"Ac 6d": 57, "Sr 4d": 25, "S 3p": 8, "Ag 4d": 3, "Ac 5f": 1, "the rest": 5}, "shares_of_the_highest_filled_state_percent": {"S 3p": 72, "Ag 4d": 16, "Ac 5f": 9, "the rest": 3}, "shares_of_the_lowest_empty_state_percent": {"Ac 6d": 56, "Sr 4d": 26, "S 3p": 8, "Ag 4d": 4, "the rest": 5}}, "structure": {"cell": {"a": 4.202, "b": 13.273, "c": 11.127}, "sites": [["Ag", "4c", 0, 0.4768, 0.25], ["Sr", "4c", 0, 0.7528, 0.25], ["Ac", "4a", 0, 0, 0], ["S", "4c", 0, 0.0906, 0.25], ["S", "8f", 0, 0.354, 0.0763]], "relaxed_in": "r²SCAN+rVV10", "starting_structure": "a calculated one from the Alexandria database"}, "ground_state": {"method": "r²SCAN+rVV10", "program": "our DFT code", "energy_above_hull_meV_per_atom": 77, "magnetic_order": "none"}, "notes_on_the_results": {"notes": ["Part of Ac 6d lies far down, among the s bands, which pull its lower mark down to −11.7 eV, and can pull its centre too, which comes out at −3.61 eV, so neither is given as a value."]}, "run_times": {"this_property": ["Our DFT code, r²SCAN+rVV10 single point with density of states, 2 runs (12 atoms, 108 k-points, 980-point k-mesh for the density of states): 55 to 68 s each on 16 vCPUs (Intel Xeon).", "Of these, the runs added for the analysis of the shells (methods run: r²SCAN+rVV10) used 15 vCPU-minutes.", "Of these, the runs added for the analysis of the band edges (methods run: r²SCAN+rVV10) used 18 vCPU-minutes.", "A calculation may also rest on runs that weren't added for it."]}}